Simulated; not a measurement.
{"formula": "Ca2RhGe2", "space_group": "C2/m", "property": "plasma frequency and Fermi velocity", "method": {"name": "r²SCAN", "program": "The DFT code and BoltzTraP2 26.3.1", "known_error": "In our tests on 28 metals, its plasma frequencies missed the measured ones by 13% in the median and were mostly too high, most of all in the magnets Fe and FeSn, at 1.7 and 2.6 times the measured."}, "notes": ["BoltzTraP2 interpolated the bands from 295 irreducible k-points. The sums over the Fermi surface are at 300 K, without spin–orbit coupling. The plasma frequency is Drude's, unscreened. All electrons are taken to have one mean free path λ, which isn't calculated. Correlations that make electrons heavier are left out."], "structure": {"cell": {"a": 10.952, "b": 4.334, "c": 10.397, "beta": 119.43}, "sites": [["Ca", "4i", 0.0035, 0, 0.1756], ["Ca", "4i", 0.1843, 0, 0.6078], ["Rh", "4i", 0.2739, 0, 0.1236], ["Ge", "4i", 0.3485, 0, 0.936], ["Ge", "4i", 0.4939, 0, 0.6218]], "relaxed_in": "r²SCAN", "starting_structure": "a calculated one, made by putting other elements into a structure from the Materials Project or the Crystallography Open Database and relaxing it with the learned potential PET-OMat"}, "values": {"plasma_frequency_eV": 2.85, "rms_fermi_velocity_1e5_m_per_s": 4.2, "resistivity_times_mean_free_path_1e-16_ohm_m2": 27.0, "lowest_plasma_frequency_eV": 1.8, "highest_plasma_frequency_eV": 4.0, "resistivity_times_mean_free_path_along_best_axis_1e-16_ohm_m2": 14.1, "resistivity_times_mean_free_path_along_worst_axis_1e-16_ohm_m2": 63.0}, "ground_state": {"method": "r²SCAN", "program": "dft", "energy_above_hull_meV_per_atom": 9, "magnetic_order": "none"}, "notes_on_the_results": {"notes": ["The plasma frequency is 4.00 eV along b, 2.26 at 8° from the normal to the bc plane and 1.80 at 8° from c, with a root mean square of 2.85. On their own k-mesh, these sums have 0.38 states per eV and atom at the Fermi level.", "The resistivity times λ is 14.1 × 10⁻¹⁶ Ω m² along b, 40.8 at 12° from the normal to the bc plane and 63.0 at 12° from c, with a harmonic mean of 27.0."]}, "run_times": {"this_property": ["r²SCAN single point with band energies, 3 runs (10 atoms, 240 k-points): from 12 s (bands at 124 k-points) to 23 s (bands at 320 k-points) on 16 vCPUs (AMD EPYC), summing to 56 s.", "BoltzTraP2, band interpolation and Boltzmann transport, 2 runs (10 atoms, 5 bands): 2 s (124 irreducible k-points) and 3 s (295 irreducible k-points) on 4 vCPUs (AMD EPYC).", "Together these used 15 vCPU-minutes."]}}